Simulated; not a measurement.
{"formula": "VNi3", "space_group": "I4/mmm", "property": "Bader charges", "method": {"name": "r²SCAN, with Bader's analysis of the density", "program": "our DFT code", "known_error": "In our tests on over 100 crystals, our DFT code's and VASP's mean charges of an element differed by 0.01 e in the median, and by about 0.3 e at most, in perchlorates, where our DFT code's match a calculation with all the electrons."}, "notes": ["A Bader charge is not an oxidation state: in a salt it's usually smaller, and in an alloy it also counts how the atoms share the space.", "Our own script averages the atoms' charges, and gives any maximum of the density on a bond between two like atoms of a non-metal or metalloid to those atoms.", "Electrons between the atoms, as in an electride, count as an atom's unless the density has a maximum there."], "values": {"mean_charges_e": {"V": 1.16, "Ni": -0.39}, "mean_basin_volumes_Å3": {"V": 9.1, "Ni": 11.4}}, "structure": {"cell": {"a": 3.49, "c": 7.131}, "sites": [["V", "2a", 0, 0, 0], ["Ni", "2b", 0, 0, 0.5], ["Ni", "4d", 0, 0.5, 0.25]], "relaxed_in": "r²SCAN", "starting_structure": "a measured one from the Crystallography Open Database"}, "ground_state": {"method": "r²SCAN", "program": "our DFT code", "energy_above_hull_meV_per_atom": 0, "magnetic_order": "none"}, "run_times": {"this_property": ["Our DFT code, r²SCAN single point with Bader charges (4 atoms, 4,800 k-points): 31 s on 4 vCPUs (Intel Xeon)."]}}